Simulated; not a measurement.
{"material": "amorphous SiO₂/largely crystalline HfO₂ with an oxide layer of U", "family": "dipole layers between amorphous silica and largely crystalline hafnia", "design": {"dopant": "U", "codopant": null, "share": 50}, "added_cations_1e14_per_cm2": {"U": 7.26}, "method": "Learned potentials made this structure. NEP89 quenched the two films, and PET-MAD relaxed them, and then, with every mass set to 25 u, melted the middle of the stack at 5000 K, held it at 3200 K for 4.5 ps, cooled it to 1400 K in 9 ps and then to 100 K, and relaxed it. r²SCAN at 500 eV (PAW, Γ point, dipole correction) then relaxed it for up to 12 steps, towards 0.12 eV/Å. Atoms tagged 0 stayed where the potentials put them, and those tagged 2 moved as one body. The undoped stacks' and crystalline oxides' values were calculated beforehand in the DFT code, with the same PAW files. A threshold shift is the vacuum step of a blank, which is the same stack with a layer of HfO₂, less this stack's.", "check_against_measurements": "This method missed its check: for six elements, differences between mean shifts were 0.32 V off, where 0.25 was allowed and predicting no change gives 0.44. That supports a large change's direction, and not its size. The other quantities are unchecked. No measured shift was compared for U.", "limits": "There is no silicon channel, gate metal or fixed charge, and the layer was put at the interface by hand. The potentials have no explicit long-range electrostatics. PET-MAD's energies favour large dipoles more than r²SCAN's do, so it probably exaggerates differences between layers. The slab's free faces can set its gap. The melt's height is fixed by an assumed volume for each oxide, which the added thickness mostly repeats.", "note": "This is one small glass. Its step scatters from glass to glass by 0.6 to 1.2 V, depending on the layer, so only the mean of many is a prediction. A state's shares are as the DFT code divides it among the atoms, and another division would give other shares.", "zero_of_the_shifts": "The blank only adds HfO₂ to HfO₂, which should shift nothing, yet its vacuum step lies 0.26 ± 0.05 V from that of the stack with no layer, for an unknown cause. So the zero of these shifts is unsure by about that much, and those from the blank were mostly more negative than the measured ones.", "threshold_shift_of_all_cells_V": {"mean": -0.264, "standard_error": 0.067, "cells": 119, "mean_from_the_stack_with_no_layer": -0.005}, "r2SCAN": {"vacuum_step_hafnia_less_silica_eV": -1.409, "slab_gap_eV": 1.466, "highest_filled_state_shares": {"O": 0.89, "Si": 0.0, "Hf": 0.04, "U": 0.07}, "lowest_empty_state_shares": {"O": 0.12, "Si": 0.0, "Hf": 0.01, "U": 0.87}, "threshold_shift_V": 0.458, "largest_force_left_eV_per_angstrom": 0.714, "dopants": {"U": {"effective_coordination_number": 4.44, "oxygen_bond_angstrom": 2.019, "share_of_its_oxygens_on_Si": 0.11, "share_of_its_oxygens_on_Hf": 0.6}}, "Si_O_Si_bridges": 46, "oxygens_on_one_Si": 5, "O_O_bonds": 0}, "structure_from_the_learned_potentials": {"cell_angstrom": [10.5, 10.5, 30.0], "elements": "O O O O Si O O Si O O O Si O O Si O O Si O O O O O O O O O O Si O Si O Si O O Si O Si O O O O Si O Si O O Si O O Si Si Si O O Si O O O O O Si Si O Si Si O Si Si Si O O O O O O O O O O Hf Hf Hf Hf Hf O Hf O O Hf Hf O O O O O O O O Hf O O O Hf Hf O Hf O O Hf Hf O Hf O O Hf O O O O O O Hf O O Hf Hf Hf O O Hf Hf Hf O Hf O O O O O O O O O O O O O U O U O O O O O O U U U O U O O O O O O U O O U O O O O", "tags": "01000010101100001000110010110110011101110110101010101000111111100011011021212121222121112212122222112212122111122221211112211211211122221111122111111111111111111111111111111111", "positions_angstrom": [[1.927, 1.31, 7.398], [4.249, 5.669, 19.217], [3.949, 4.829, 5.627], [0.362, 1.265, 5.277], [1.901, 1.433, 5.765], [4.692, 8.739, 5.143], [4.496, 8.982, 11.55], [2.369, 4.428, 5.757], [5.667, 1.46, 17.075], [0.579, 6.617, 7.201], [10.499, 8.164, 9.543], [5.679, 5.518, 11.693], [9.398, 4.539, 6.978], [5.057, 4.369, 7.828], [8.849, 8.543, 5.823], [2.846, 0.21, 5.251], [0.9, 9.402, 11.73], [0.757, 1.27, 8.514], [10.086, 7.746, 5.101], [2.122, 8.178, 5.622], [7.782, 0.873, 19.226], [9.851, 3.517, 11.503], [7.41, 8.107, 5.19], [7.438, 3.297, 8.203], [5.111, 2.652, 9.668], [5.612, 6.641, 6.436], [4.866, 7.854, 9.202], [2.479, 8.06, 10.174], [5.364, 5.053, 6.397], [1.347, 5.274, 11.579], [4.33, 2.618, 11.078], [6.166, 9.104, 7.261], [8.04, 3.655, 6.726], [2.706, 2.874, 11.295], [0.011, 5.043, 9.314], [9.012, 8.342, 8.946], [9.86, 1.13, 7.71], [0.824, 10.307, 13.07], [4.519, 1.142, 11.705], [0.508, 2.203, 9.79], [2.357, 2.89, 5.203], [8.372, 9.756, 9.433], [8.198, 7.117, 11.188], [6.804, 4.389, 5.916], [10.3, 1.983, 11.265], [1.598, 4.3, 7.212], [10.176, 9.771, 14.141], [5.981, 8.136, 5.953], [6.748, 10.417, 11.493], [1.528, 5.65, 5.002], [5.214, 10.339, 11.051], [9.491, 1.085, 6.123], [6.059, 3.822, 9.012], [8.904, 10.156, 5.671], [3.611, 9.394, 7.449], [0.962, 7.053, 5.683], [4.777, 3.897, 11.989], [1.236, 10.374, 9.281], [8.155, 7.143, 9.568], [6.455, 8.941, 17.832], [6.353, 4.817, 10.263], [8.23, 10.062, 11.022], [4.012, 7.745, 10.59], [8.875, 8.168, 7.397], [4.966, 9.235, 8.34], [0.256, 5.11, 7.716], [5.831, 5.526, 13.335], [10.38, 4.976, 10.952], [3.306, 9.262, 5.849], [1.194, 9.036, 10.183], [5.126, 10.418, 9.417], [8.444, 2.309, 5.903], [2.536, 6.685, 24.936], [1.344, 5.675, 18.99], [2.532, 1.436, 24.939], [6.007, 5.502, 21.314], [6.033, 9.126, 24.994], [0.967, 0.111, 19.376], [4.28, 1.476, 22.984], [2.386, 2.765, 20.566], [9.534, 5.314, 23.464], [4.284, 2.729, 24.568], [0.785, 7.978, 24.566], [8.075, 1.938, 20.969], [7.782, 7.978, 24.566], [9.706, 2.946, 21.074], [2.744, 4.213, 19.217], [9.488, 0.4, 21.406], [7.783, 1.478, 22.984], [0.784, 2.728, 24.567], [0.674, 1.489, 20.829], [2.534, 9.126, 24.998], [10.111, 9.186, 16.828], [0.785, 4.2, 23.178], [0.78, 1.477, 22.982], [2.534, 3.877, 24.996], [9.532, 6.682, 24.936], [7.781, 6.728, 22.982], [2.383, 3.351, 17.414], [5.418, 7.059, 17.721], [6.032, 6.685, 24.936], [9.534, 3.874, 24.99], [9.088, 0.906, 11.255], [2.536, 0.064, 23.469], [5.403, 5.479, 15.213], [6.033, 1.436, 24.939], [6.033, 5.314, 23.465], [2.125, 10.196, 14.026], [9.493, 6.019, 21.254], [7.656, 6.96, 20.876], [2.639, 9.601, 19.577], [7.783, 9.451, 23.178], [6.034, 0.065, 23.469], [9.534, 9.122, 24.99], [6.034, 3.876, 24.993], [4.298, 1.78, 20.799], [4.281, 6.726, 22.979], [6.887, 6.973, 16.075], [2.451, 8.021, 20.866], [2.606, 0.346, 21.36], [6.055, 0.297, 21.316], [4.283, 4.199, 23.179], [4.283, 7.976, 24.566], [4.417, 8.228, 19.194], [3.093, 0.427, 16.55], [7.784, 2.729, 24.567], [0.891, 6.594, 20.792], [6.074, 4.364, 19.435], [4.284, 9.449, 23.18], [9.363, 3.046, 16.475], [1.428, 9.838, 15.872], [4.266, 6.928, 20.858], [9.535, 0.064, 23.467], [0.787, 9.45, 23.18], [2.534, 5.314, 23.466], [7.783, 4.201, 23.177], [4.983, 3.479, 15.241], [4.33, 0.322, 19.408], [3.228, 5.323, 14.199], [0.208, 7.867, 19.313], [2.582, 5.46, 21.299], [9.534, 1.432, 24.939], [0.783, 6.725, 22.982], [2.124, 8.874, 17.716], [9.354, 7.082, 15.305], [7.796, 3.772, 18.658], [8.609, 8.634, 11.765], [0.688, 1.373, 12.506], [8.214, 5.067, 16.888], [9.159, 6.213, 18.018], [0.834, 3.331, 15.888], [1.372, 7.587, 15.771], [8.042, 8.73, 20.052], [2.622, 2.637, 14.846], [5.887, 4.985, 17.315], [6.189, 2.827, 20.907], [7.471, 4.461, 15.326], [6.305, 9.686, 19.613], [2.56, 4.176, 12.907], [8.39, 8.61, 15.157], [10.331, 2.147, 18.751], [9.328, 1.074, 17.639], [8.209, 0.301, 16.44], [5.915, 8.104, 21.209], [6.852, 6.364, 19.139], [0.725, 3.99, 13.932], [4.233, 6.292, 11.268], [9.334, 6.04, 11.587], [4.165, 2.015, 16.196], [0.377, 5.146, 16.423], [7.075, 9.585, 14.474], [0.669, 7.321, 17.501], [4.239, 6.765, 16.214], [6.719, 6.843, 11.653], [0.568, 1.185, 16.188], [4.47, 3.087, 19.144]]}, "structure_after_r2SCAN": {"cell_angstrom": [10.5, 10.5, 30.0], "elements": "O O O O Si O O Si O O O Si O O Si O O Si O O O O O O O O O O Si O Si O Si O O Si O Si O O O O Si O Si O O Si O O Si Si Si O O Si O O O O O Si Si O Si Si O Si Si Si O O O O O O O O O O Hf Hf Hf Hf Hf O Hf O O Hf Hf O O O O O O O O Hf O O O Hf Hf O Hf O O Hf Hf O Hf O O Hf O O O O O O Hf O O Hf Hf Hf O O Hf Hf Hf O Hf O O O O O O O O O O O O O U O U O O O O O O U U U O U O O O O O O U O O U O O O O", "tags": "01000010101100001000110010110110011101110110101010101000111111100011011021212121222121112212122222112212122111122221211112211211211122221111122111111111111111111111111111111111", "positions_angstrom": [[1.927, 1.31, 7.398], [5.34, 6.366, 19.006], [3.949, 4.829, 5.627], [0.362, 1.265, 5.277], [1.901, 1.433, 5.765], [4.692, 8.739, 5.143], [4.496, 9.045, 11.547], [2.369, 4.428, 5.757], [6.742, 1.699, 17.006], [0.579, 6.617, 7.201], [10.485, 8.23, 9.553], [5.814, 5.537, 11.646], [9.398, 4.539, 6.978], [5.057, 4.369, 7.828], [8.849, 8.543, 5.823], [2.846, 0.21, 5.251], [1.005, 9.432, 11.74], [0.757, 1.27, 8.514], [10.086, 7.746, 5.101], [2.122, 8.178, 5.622], [8.706, 1.473, 19.024], [9.87, 3.639, 11.481], [7.41, 8.107, 5.19], [7.438, 3.297, 8.203], [5.209, 2.67, 9.674], [5.612, 6.641, 6.436], [4.886, 7.858, 9.222], [2.495, 8.06, 10.166], [5.364, 5.053, 6.397], [1.22, 5.582, 11.455], [4.348, 2.715, 11.028], [6.166, 9.104, 7.261], [8.04, 3.655, 6.726], [2.782, 3.257, 11.058], [-0.081, 5.107, 9.291], [9.004, 8.445, 8.936], [9.86, 1.13, 7.71], [1.009, 10.496, 12.956], [4.364, 1.213, 11.609], [0.497, 2.294, 9.717], [2.357, 2.89, 5.203], [8.381, 9.876, 9.405], [8.116, 7.286, 11.174], [6.804, 4.389, 5.916], [10.314, 2.107, 11.197], [1.598, 4.3, 7.212], [10.336, 10.032, 13.989], [5.981, 8.136, 5.953], [6.702, 10.586, 11.435], [1.528, 5.65, 5.002], [5.163, 10.43, 11.022], [9.491, 1.085, 6.123], [6.092, 3.85, 8.985], [8.904, 10.156, 5.671], [3.611, 9.394, 7.449], [0.962, 7.053, 5.683], [4.906, 3.933, 11.98], [1.255, 10.415, 9.314], [8.1, 7.285, 9.561], [7.566, 9.428, 17.414], [6.409, 4.892, 10.202], [8.201, 10.218, 10.988], [4.032, 7.796, 10.601], [8.875, 8.168, 7.397], [4.966, 9.235, 8.34], [0.256, 5.11, 7.716], [6.221, 5.431, 13.234], [10.253, 5.113, 10.906], [3.306, 9.262, 5.849], [1.214, 9.06, 10.186], [5.086, 10.44, 9.39], [8.444, 2.309, 5.903], [3.607, 7.439, 24.642], [2.413, 6.377, 18.724], [3.603, 2.19, 24.645], [7.085, 6.276, 21.058], [7.105, 9.88, 24.7], [2.048, 0.922, 18.927], [5.352, 2.23, 22.69], [3.495, 3.508, 20.41], [10.606, 6.068, 23.17], [5.355, 3.483, 24.275], [1.856, 8.732, 24.272], [9.247, 2.861, 20.582], [8.854, 8.732, 24.272], [10.866, 3.78, 21.1], [3.806, 4.979, 19.104], [10.571, 1.184, 21.061], [8.854, 2.232, 22.69], [1.855, 3.482, 24.273], [1.739, 2.278, 20.607], [3.606, 9.88, 24.704], [11.246, 9.925, 16.853], [1.857, 4.954, 22.884], [1.851, 2.231, 22.688], [3.606, 4.631, 24.702], [10.604, 7.436, 24.642], [8.852, 7.482, 22.688], [3.3, 3.855, 17.45], [6.411, 7.576, 17.434], [7.103, 7.439, 24.642], [10.605, 4.628, 24.696], [9.078, 1.048, 11.237], [3.608, 0.818, 23.176], [6.495, 5.672, 15.154], [7.105, 2.19, 24.645], [7.105, 6.068, 23.171], [2.398, 10.536, 13.783], [10.562, 6.756, 20.999], [8.764, 7.701, 20.547], [3.626, 10.254, 19.269], [8.855, 10.205, 22.884], [7.105, 0.819, 23.175], [10.606, 9.876, 24.696], [7.106, 4.63, 24.699], [5.348, 2.43, 20.564], [5.353, 7.48, 22.685], [7.508, 7.534, 15.629], [3.546, 8.725, 20.597], [3.623, 1.028, 21.047], [6.879, 0.938, 20.923], [5.355, 4.953, 22.885], [5.355, 8.73, 24.272], [5.514, 8.98, 18.889], [4.292, 0.74, 16.19], [8.856, 3.483, 24.273], [1.944, 7.318, 20.543], [7.124, 5.032, 19.344], [5.355, 10.203, 22.886], [10.48, 3.55, 16.548], [2.537, 10.418, 15.74], [5.374, 7.699, 20.603], [10.607, 0.818, 23.173], [1.859, 10.204, 22.886], [3.606, 6.068, 23.172], [8.855, 4.955, 22.883], [5.87, 3.814, 15.638], [5.167, 1.115, 18.957], [3.196, 5.602, 14.055], [1.234, 8.584, 19.142], [3.662, 6.176, 21.006], [10.606, 2.186, 24.645], [1.854, 7.479, 22.688], [3.215, 9.261, 17.516], [10.015, 7.813, 15.999], [8.898, 4.313, 18.932], [8.554, 8.782, 11.736], [0.806, 1.495, 12.318], [9.431, 5.494, 16.891], [10.325, 6.467, 18.21], [1.915, 3.856, 15.707], [2.189, 8.228, 15.513], [9.102, 9.434, 19.596], [3.467, 3.081, 14.948], [7.186, 5.475, 17.244], [7.158, 3.509, 20.762], [8.666, 5.081, 15.229], [7.331, 10.374, 19.206], [2.751, 4.734, 12.52], [8.891, 9.272, 15.384], [11.014, 2.796, 18.933], [10.546, 1.423, 17.674], [9.286, 0.936, 16.409], [7.041, 8.863, 20.875], [7.878, 7.077, 18.862], [1.253, 3.961, 13.734], [4.237, 6.304, 11.325], [9.184, 6.132, 11.574], [5.106, 2.471, 16.833], [1.188, 5.726, 16.173], [7.634, 10.194, 14.552], [1.55, 7.9, 17.266], [5.131, 6.732, 16.158], [6.603, 7.013, 11.565], [1.645, 1.681, 16.178], [5.528, 3.756, 18.838]]}, "run_times": ["melt and quench of 2 cells with the learned potential PET-MAD, 64 runs (176 atoms): 2,322 to 5,152 s each on 4 vCPUs (AMD EPYC, Intel Xeon).", "r²SCAN relaxation, 127 runs (176 atoms): 468 to 9,899 s each on 16 vCPUs (AMD EPYC, Intel Xeon).", "HSE06 single point, 4 runs (176 atoms): 691 to 1,403 s each on 16 vCPUs (AMD EPYC, Intel Xeon)."]}